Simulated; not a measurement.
{"material": "amorphous SiO₂/largely crystalline HfO₂ with an oxide layer of 50% Ge and 50% Ra", "family": "dipole layers between amorphous silica and largely crystalline hafnia", "design": {"dopant": "Ra", "codopant": "Ge", "share": 50}, "added_cations_1e14_per_cm2": {"Ge": 3.63, "Ra": 3.63}, "method": "Learned potentials made this structure. NEP89 quenched the two films, and PET-MAD relaxed them, and then, with every mass set to 25 u, melted the middle of the stack at 5000 K, held it at 3200 K for 4.5 ps, cooled it to 1400 K in 9 ps and then to 100 K, and relaxed it. r²SCAN at 500 eV (PAW, Γ point, dipole correction) then relaxed it for up to 12 steps, towards 0.12 eV/Å. Atoms tagged 0 stayed where the potentials put them, and those tagged 2 moved as one body. The undoped stacks' and crystalline oxides' values were calculated beforehand in the DFT code, with the same PAW files. A threshold shift is the vacuum step of a blank, which is the same stack with a layer of HfO₂, less this stack's.", "check_against_measurements": "This method missed its check: for six elements, differences between mean shifts were 0.32 V off, where 0.25 was allowed and predicting no change gives 0.44. That supports a large change's direction, and not its size. The other quantities are unchecked. No measured shift was compared for Ge. No measured shift was compared for Ra.", "limits": "There is no silicon channel, gate metal or fixed charge, and the layer was put at the interface by hand. The potentials have no explicit long-range electrostatics. PET-MAD's energies favour large dipoles more than r²SCAN's do, so it probably exaggerates differences between layers. The slab's free faces can set its gap. The melt's height is fixed by an assumed volume for each oxide, which the added thickness mostly repeats.", "note": "This is one small glass. Its step scatters from glass to glass by 0.6 to 1.2 V, depending on the layer, so only the mean of many is a prediction. A state's shares are as the DFT code divides it among the atoms, and another division would give other shares.", "zero_of_the_shifts": "The blank only adds HfO₂ to HfO₂, which should shift nothing, yet its vacuum step lies 0.26 ± 0.05 V from that of the stack with no layer, for an unknown cause. So the zero of these shifts is unsure by about that much, and those from the blank were mostly more negative than the measured ones.", "threshold_shift_of_all_cells_V": {"mean": -0.895, "standard_error": 0.082, "cells": 118, "mean_from_the_stack_with_no_layer": -0.644}, "r2SCAN": {"vacuum_step_hafnia_less_silica_eV": -1.069, "slab_gap_eV": 3.389, "highest_filled_state_shares": {"O": 0.94, "Si": 0.0, "Hf": 0.05, "Ra": 0.01, "Ge": 0.0}, "lowest_empty_state_shares": {"O": 0.4, "Si": 0.0, "Hf": 0.6, "Ra": 0.0, "Ge": 0.0}, "threshold_shift_V": 0.1, "largest_force_left_eV_per_angstrom": 0.26, "dopants": {"Ge": {"effective_coordination_number": 3.97, "oxygen_bond_angstrom": 1.745, "share_of_its_oxygens_on_Si": 0.33, "share_of_its_oxygens_on_Hf": 0.53}, "Ra": {"effective_coordination_number": 6.57, "oxygen_bond_angstrom": 2.847, "share_of_its_oxygens_on_Si": 0.36, "share_of_its_oxygens_on_Hf": 0.61}}, "Si_O_Si_bridges": 44, "oxygens_on_one_Si": 8, "O_O_bonds": 0}, "structure_from_the_learned_potentials": {"cell_angstrom": [10.5, 10.5, 30.0], "elements": "O O O Si O O Si O O Si Si Si O O Si Si O Si O Si O Si Si Si O O Si O Si O O O Si Si O O Si O O Si O O Si O O O O O O O O O O Si O Si Si O O Si O O O O O O O O Si O O O O Hf Hf O O O O O O O O Hf Hf O O Hf O O O Hf O O O O Hf Hf O O O O Hf O Hf O O O Hf O Hf Hf O O O O O Hf Hf Hf O O O Hf Hf O O Hf O Hf O O O Hf O Hf O O O O Hf O Hf O O O O O Ra O Ge O O O O O Ge O O Ge Ra Ra Ra Ge", "tags": "01101111001111000100001000001101110101111011110100001100111001111000101021211221222121121211111111222211122221221211122112212211122222112112221111111111111111111111", "positions_angstrom": [[9.99, 1.163, 5.591], [2.569, 10.064, 11.576], [1.483, 9.295, 14.023], [6.334, 0.602, 7.381], [10.262, 8.31, 9.576], [6.335, 7.362, 12.736], [8.172, 2.239, 10.844], [10.056, 6.911, 11.918], [8.33, 4.993, 8.084], [7.31, 4.896, 9.348], [0.261, 1.811, 9.484], [5.586, 9.584, 9.42], [6.722, 1.567, 11.087], [0.551, 2.926, 10.649], [10.016, 8.405, 7.972], [2.273, 7.023, 7.201], [2.165, 5.665, 6.303], [6.822, 7.58, 11.203], [5.89, 4.426, 8.667], [10.462, 2.546, 6.38], [2.137, 4.033, 8.372], [7.879, 7.685, 6.158], [0.723, 5.815, 12.157], [8.198, 4.75, 6.467], [9.816, 9.944, 7.471], [5.176, 10.099, 6.829], [4.969, 8.501, 7.051], [7.59, 0.715, 6.362], [5.083, 6.972, 13.752], [7.0, 6.258, 10.257], [8.616, 7.689, 7.595], [3.814, 8.043, 13.822], [0.066, 2.834, 12.206], [9.793, 8.281, 11.111], [2.608, 6.528, 8.726], [2.796, 3.741, 13.218], [9.007, 10.452, 6.146], [0.197, 4.375, 12.718], [3.575, 4.66, 10.706], [5.351, 1.795, 12.045], [10.412, 6.115, 17.089], [3.49, 7.952, 6.606], [2.236, 7.806, 14.214], [8.204, 8.41, 11.252], [9.236, 1.327, 9.962], [4.455, 5.68, 13.04], [8.546, 9.016, 5.394], [7.945, 3.744, 10.282], [6.987, 0.029, 8.746], [0.841, 7.789, 7.25], [8.214, 6.169, 5.624], [1.482, 3.083, 6.019], [10.292, 9.613, 11.91], [4.008, 4.344, 12.273], [6.249, 7.796, 6.313], [5.566, 3.624, 7.268], [2.432, 5.15, 9.608], [5.896, 8.866, 10.814], [1.675, 0.945, 9.591], [2.477, 4.132, 6.788], [10.492, 2.224, 7.963], [8.98, 2.404, 12.277], [4.23, 10.478, 9.481], [3.915, 1.763, 11.179], [1.675, 6.59, 13.251], [5.664, 2.043, 7.581], [4.088, 3.887, 6.64], [4.992, 8.235, 8.64], [3.069, 0.609, 10.417], [6.736, 4.058, 6.22], [1.264, 5.573, 10.654], [9.41, 3.754, 6.037], [3.599, 0.369, 22.592], [3.319, 7.376, 20.156], [2.187, 5.626, 23.077], [2.504, 5.393, 20.942], [1.123, 4.16, 18.189], [8.808, 2.127, 24.557], [8.809, 9.123, 24.558], [6.112, 1.512, 18.147], [1.072, 0.376, 22.792], [6.323, 3.878, 22.792], [0.75, 9.127, 24.604], [1.877, 6.065, 17.315], [10.103, 0.376, 24.184], [10.067, 2.618, 20.375], [2.913, 0.63, 18.494], [2.188, 9.126, 23.077], [0.64, 3.783, 15.294], [8.808, 5.628, 24.559], [2.04, 7.548, 15.8], [8.516, 4.053, 20.374], [7.609, 1.966, 20.832], [6.218, 3.864, 19.738], [4.934, 8.627, 19.774], [8.375, 2.299, 16.371], [10.18, 7.356, 20.486], [4.332, 4.228, 20.622], [8.851, 7.37, 22.6], [3.558, 9.124, 24.55], [8.851, 0.371, 22.601], [0.749, 2.127, 24.605], [8.527, 6.82, 17.097], [7.547, 9.187, 20.902], [9.731, 3.831, 16.787], [6.324, 0.378, 22.792], [3.598, 3.873, 22.594], [1.07, 3.876, 22.789], [4.851, 7.376, 24.179], [3.486, 6.845, 18.202], [7.439, 9.127, 23.085], [2.186, 2.127, 23.077], [10.357, 9.404, 20.437], [5.997, 2.126, 24.605], [1.282, 7.234, 19.323], [2.518, 9.166, 20.938], [2.16, 2.088, 20.962], [4.85, 0.375, 24.177], [10.103, 3.875, 24.183], [2.296, 2.356, 17.625], [3.369, 3.573, 19.058], [1.073, 7.375, 22.791], [6.324, 7.378, 22.794], [1.102, 3.837, 20.215], [4.851, 3.876, 24.178], [5.998, 5.626, 24.606], [8.553, 0.315, 18.514], [3.25, 0.474, 20.448], [0.479, 1.828, 17.342], [7.438, 2.127, 23.084], [3.556, 2.124, 24.548], [3.558, 5.627, 24.549], [0.751, 5.625, 24.604], [10.103, 7.375, 24.183], [3.019, 2.293, 15.78], [6.638, 7.392, 19.97], [3.6, 7.372, 22.592], [3.002, 4.93, 16.019], [4.808, 1.806, 20.703], [8.848, 3.874, 22.601], [7.438, 5.627, 23.086], [5.998, 9.128, 24.605], [8.891, 0.135, 20.486], [8.78, 7.425, 19.149], [8.272, 5.109, 16.042], [8.693, 4.207, 18.482], [0.842, 1.538, 12.934], [5.645, 6.871, 15.231], [7.646, 10.063, 13.797], [4.976, 6.1, 20.43], [7.583, 1.014, 17.207], [7.56, 5.787, 20.996], [5.489, 0.785, 13.234], [8.834, 8.417, 16.114], [6.813, 10.412, 16.161], [10.236, 5.268, 20.655], [1.218, 10.33, 12.628], [5.324, 3.402, 12.385], [6.582, 6.944, 18.026], [6.204, 2.116, 19.758], [5.739, 4.646, 16.66], [0.313, 9.696, 17.186], [4.843, 8.907, 16.896], [2.327, 3.695, 14.926]]}, "structure_after_r2SCAN": {"cell_angstrom": [10.5, 10.5, 30.0], "elements": "O O O Si O O Si O O Si Si Si O O Si Si O Si O Si O Si Si Si O O Si O Si O O O Si Si O O Si O O Si O O Si O O O O O O O O O O Si O Si Si O O Si O O O O O O O O Si O O O O Hf Hf O O O O O O O O Hf Hf O O Hf O O O Hf O O O O Hf Hf O O O O Hf O Hf O O O Hf O Hf Hf O O O O O Hf Hf Hf O O O Hf Hf O O Hf O Hf O O O Hf O Hf O O O O Hf O Hf O O O O O Ra O Ge O O O O O Ge O O Ge Ra Ra Ra Ge", "tags": "01101111001111000100001000001101110101111011110100001100111001111000101021211221222121121211111111222211122221221211122112212211122222112112221111111111111111111111", "positions_angstrom": [[9.99, 1.163, 5.591], [2.641, 10.042, 11.499], [1.629, 9.295, 13.983], [6.334, 0.602, 7.381], [10.323, 8.316, 9.552], [6.448, 7.392, 12.702], [8.231, 2.249, 10.834], [10.082, 6.884, 11.844], [8.33, 4.993, 8.084], [7.31, 4.896, 9.348], [0.302, 1.827, 9.486], [5.605, 9.584, 9.414], [6.802, 1.535, 11.065], [0.578, 2.951, 10.632], [10.016, 8.405, 7.972], [2.273, 7.023, 7.201], [2.165, 5.665, 6.303], [6.879, 7.601, 11.167], [5.89, 4.426, 8.667], [10.462, 2.546, 6.38], [2.137, 4.033, 8.372], [7.879, 7.685, 6.158], [0.763, 5.822, 12.148], [8.198, 4.75, 6.467], [9.816, 9.944, 7.471], [5.176, 10.099, 6.829], [4.969, 8.501, 7.051], [7.59, 0.715, 6.362], [5.145, 6.867, 13.58], [7.032, 6.273, 10.218], [8.616, 7.689, 7.595], [3.921, 7.981, 13.784], [0.13, 2.837, 12.208], [9.846, 8.276, 11.087], [2.608, 6.528, 8.726], [2.899, 3.731, 12.946], [9.007, 10.452, 6.146], [0.199, 4.397, 12.675], [3.682, 4.558, 10.467], [5.422, 1.834, 11.99], [10.59, 5.61, 16.814], [3.49, 7.952, 6.606], [2.339, 7.784, 14.174], [8.258, 8.44, 11.156], [9.285, 1.326, 9.954], [4.464, 5.802, 12.59], [8.546, 9.016, 5.394], [7.968, 3.747, 10.269], [6.987, 0.029, 8.746], [0.841, 7.789, 7.25], [8.214, 6.169, 5.624], [1.482, 3.083, 6.019], [10.376, 9.583, 11.894], [4.105, 4.351, 12.031], [6.249, 7.796, 6.313], [5.566, 3.624, 7.268], [2.464, 5.139, 9.572], [5.928, 8.879, 10.801], [1.724, 0.979, 9.565], [2.477, 4.132, 6.788], [10.492, 2.224, 7.963], [9.04, 2.398, 12.264], [4.264, 10.49, 9.424], [3.991, 1.763, 11.125], [1.703, 6.615, 13.221], [5.664, 2.043, 7.581], [4.088, 3.887, 6.64], [4.992, 8.235, 8.64], [3.123, 0.626, 10.378], [6.736, 4.058, 6.22], [1.379, 5.562, 10.684], [9.41, 3.754, 6.037], [3.993, 0.111, 22.213], [3.643, 7.094, 19.821], [2.58, 5.368, 22.698], [2.871, 5.098, 20.56], [1.674, 3.9, 18.012], [9.201, 1.869, 24.178], [9.203, 8.865, 24.179], [6.5, 1.521, 17.688], [1.465, 0.118, 22.413], [6.716, 3.619, 22.413], [1.143, 8.869, 24.225], [2.059, 5.852, 17.121], [10.497, 0.117, 23.805], [10.408, 2.258, 20.144], [3.315, 0.3, 18.123], [2.581, 8.868, 22.698], [0.826, 3.384, 14.92], [9.202, 5.369, 24.18], [2.167, 7.522, 15.759], [8.843, 3.768, 20.022], [7.96, 1.712, 20.482], [6.653, 3.655, 19.488], [5.231, 8.415, 19.464], [8.744, 1.794, 15.804], [10.386, 7.096, 20.099], [4.716, 3.976, 20.227], [9.244, 7.112, 22.22], [3.951, 8.866, 24.171], [9.245, 0.113, 22.222], [1.142, 1.869, 24.226], [8.76, 6.515, 16.66], [7.947, 8.925, 20.542], [9.894, 3.474, 16.34], [6.717, 0.12, 22.412], [3.992, 3.615, 22.215], [1.464, 3.618, 22.41], [5.244, 7.118, 23.8], [3.801, 6.479, 17.936], [7.833, 8.869, 22.706], [2.579, 1.869, 22.698], [10.686, 9.13, 20.037], [6.39, 1.868, 24.226], [1.553, 6.976, 18.991], [2.856, 8.903, 20.587], [2.627, 1.844, 20.549], [5.244, 0.117, 23.798], [10.497, 3.617, 23.804], [2.708, 2.089, 17.351], [4.071, 3.28, 18.553], [1.466, 7.117, 22.412], [6.718, 7.119, 22.415], [1.392, 3.526, 19.958], [5.244, 3.618, 23.799], [6.391, 5.368, 24.227], [8.812, 0.121, 18.21], [3.713, 0.143, 20.053], [0.89, 1.598, 17.078], [7.831, 1.869, 22.705], [3.95, 1.866, 24.168], [3.951, 5.369, 24.17], [1.144, 5.367, 24.224], [10.497, 7.117, 23.804], [3.411, 2.3, 15.509], [6.956, 7.166, 19.58], [3.994, 7.114, 22.213], [3.071, 4.931, 15.616], [5.256, 1.464, 20.311], [9.242, 3.616, 22.222], [7.832, 5.369, 22.707], [6.391, 8.87, 24.226], [9.297, -0.058, 20.125], [9.114, 7.195, 18.672], [8.432, 4.713, 15.734], [9.042, 3.538, 18.154], [0.932, 1.509, 12.844], [5.683, 6.493, 15.005], [7.815, 10.192, 13.552], [5.348, 5.866, 20.114], [7.865, 0.716, 16.842], [7.988, 5.595, 20.598], [5.54, 0.902, 13.232], [9.214, 8.031, 15.656], [7.057, 10.008, 15.97], [10.55, 4.987, 20.253], [1.32, 10.306, 12.586], [5.446, 3.461, 12.207], [6.875, 6.704, 17.677], [6.6, 1.909, 19.353], [5.813, 4.318, 16.438], [0.552, 9.44, 17.002], [4.982, 8.582, 16.62], [2.516, 3.576, 14.664]]}, "run_times": ["melt and quench of 2 cells with the learned potential PET-MAD, 64 runs (164 atoms): 2,034 to 4,594 s each on 4 vCPUs (AMD EPYC, Intel Xeon).", "r²SCAN relaxation, 128 runs (164 atoms): 271 to 3,019 s each on 16 vCPUs (AMD EPYC, Intel Xeon).", "HSE06 single point, 4 runs (164 atoms): 438 to 837 s each on 16 vCPUs (AMD EPYC, Intel Xeon)."]}